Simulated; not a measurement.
{"title": "InCl₃(g) → InCl₂* + Cl*, at whichever two nearby dimer atoms give the lowest path (bare Ge and bare Ge) on Ge(001)-2×1", "sort": "dissociative adsorption", "process": "epitaxy on Ge from the vapour, or its doping, pretreatment or contamination", "equation": "InCl₃(g) → InCl₂* + Cl*", "surface": "Ge(001)-2×1: rows of dimers, eight to a cell. It is clean. The site is whichever two nearby dimer atoms give the lowest path (Ge and Ge), which are bare. In the equation, * marks a group on the surface.", "molecules": ["indium trichloride"], "series": [{"series": "dissociative adsorption, as the reaction changes (crystal: Ge; face: (001)-2×1; cover of the other sites: none; at whichever two nearby dimer atoms give the lowest path (bare Ge and bare Ge))", "what_changes": "the reaction", "here": "InCl₃(g) → InCl₂* + Cl*"}, {"series": "dissociative adsorption, as the crystal changes (reaction: InCl₃(g) → InCl₂* + Cl*; face: (001)-2×1; cover of the other sites: none; site: whichever two nearby dimer atoms give the lowest path)", "what_changes": "the crystal", "here": "Ge, at whichever two nearby dimer atoms give the lowest path (bare Ge and bare Ge)"}], "method": {"slab": "The slab has 7 atomic layers, and was built at the bulk's r²SCAN+rVV10 lattice constants. Its lowest two layers are held, as is the underside's ending of H. The top's reconstruction and cover were chosen, and weren't tested against others. For this record DFT relaxed all but the 64 held atoms of the slab's 144 (Ge₁₁₂H₃₂), in a periodic cell of 16.00 by 16.00 Å at 90° (2.56 nm²) that is 27.5 Å high.", "dft": "Plane-wave PAW DFT in our DFT code, with a cutoff of 510 eV (around which the plane waves fade out), the single k-point (0.25, 0.25), Gaussian smearing of 0.02 eV and a dipole correction. Each gas is one molecule in a box, at the same cutoff. Structures were converged on r²SCAN+rVV10's own forces, to 0.03 eV/Å unless a doubt says otherwise, by our optimiser, in which a learned potential only chooses the next point. Each energy is then a single point with a search for lower electronic states, magnetic ones included. The values in HSE06-D3(BJ), rev-vdW-DF2 and RPBE are such single points on r²SCAN+rVV10's structures, and not those methods' own minima or saddles. RPBE has no dispersion term, so can put a state that dispersion binds, as it does a large adsorbed molecule, far too high.", "search": "Paths were searched with the potential PET-MAD (PET-MAD-S 1.6, learned from r²SCAN without spin), with D3(BJ) added. From 10 choices of reacting atoms it relaxed 112 poses with the bonds half made, tried to climb from 17 of them to saddles, and drove the bonds from 10 other starts, and found 13 paths, repeats included. The choices were of these sorts: the two halves go to the two atoms of one dimer; the two halves go to neighbouring atoms of two dimers in one row; the two halves go to facing atoms of two dimer rows; the two halves go to opposite ends of two neighbouring dimers. 3 of the lowest paths were then tried in DFT. The record gives one that runs downhill from the gas if there is one, and otherwise the lowest, preferring those without side reactions. Each saddle has a negative curvature in DFT, and was followed down on both sides. A lower path, or another reaction altogether, may exist. Any barrier between the gas and the path's start wasn't searched for in DFT.", "zero_point_terms": "They are harmonic, from the vibrations of 11 atoms at and around the reacting bonds, with all the others held. Each is for r²SCAN+rVV10's own states, and needn't suit a method whose value is between others. ", "warnings": "The optimiser's points go through the program's interface for dynamics, which can warn of a trajectory's energy whenever the search jumps to an unrelated structure. A real change of electronic state at a given structure shows against its single point, and is then listed as a doubt."}, "known_errors": ["This sort of step missed our check against measurements. Against 3 measured activation energies of hydrides' and HCl's sticking on Si(001) and Ge(001), with zero-point terms added and the lowest of our mechanisms for each, r²SCAN+rVV10 was off by 0.33 eV on average (98% of their mean size), and too low in each. On the same structures the error was 0.26 eV (77%) in HSE06-D3(BJ), 0.21 eV (62%) in rev-vdW-DF2, 0.19 eV (57%) in RPBE. An apparent activation energy of sticking is only a rough measure of the saddle's energy from the gas.", "In 94 random steps of this kind, a second search with two to four times the tries found a path more than 0.1 eV lower, or one with no barrier, in 6, where barriers averaged 1.0 eV. Six slower ones hadn't ended, and neither search can find a mechanism that wasn't among its routes.", "On our structures, mostly of non-metals, VASP's single points repeated 133 of r²SCAN+rVV10's barriers to 0.008 eV on average (1% of their mean size), and 159 reaction energies to 0.012 eV (1%). A finer k-mesh moved such values by under 0.01 eV on average (under 1%), and by 0.17 eV at most.", "Energies are electronic ones, extrapolated to no smearing, with no zero-point, thermal or entropy terms and no spin–orbit coupling. They hold for this slab and coverage, and the slab's size wasn't varied for this case."], "doubts": ["Some of these results are doubtful; see the notes after them."], "reacting_bonds": {"site_and_mechanism": "the two halves go to neighbouring atoms of two dimers in one row", "bonds_to_form": ["In145–Ge15", "Cl146–Ge11"], "bonds_to_break": ["In145–Cl146"]}, "outcome": "One saddle was found on the path.", "values": [{"quantity": "barrier"}, {"quantity": "saddle's energy from the gas"}, {"quantity": "reverse barrier, with further reactions"}, {"quantity": "adsorption energy", "definition": "The energy of the adsorbed complex less that of the reactants apart. It's negative where the gas binds. In that state Ge11–Cl146 formed already, though none of the step's bonds has parted. Only places near the reacting sites were searched.", "eV": {"r²SCAN+rVV10": -2.75, "HSE06-D3(BJ)": -2.83, "rev-vdW-DF2": -2.43, "RPBE": -1.59}, "agreement": "The slab's 3 methods with dispersion agree on the sign, and span 0.40 eV, or 15% of r²SCAN+rVV10's value. RPBE, without dispersion, has the same sign as r²SCAN+rVV10.", "zero_point_term_to_add_eV": {"r²SCAN+rVV10": 0.03}}, {"quantity": "reaction energy, with further reactions", "definition": "The energy of the path's end less that of the reactants apart. It's negative where the step releases energy. The product is the minimum in which this path ends, relaxed again from a start with unpaired spins, and may not be the lowest. It isn't that of the equation as written, since other bonds have changed too (in the path's end, Ge3–Cl148 and Ge14–Cl147 formed, and In145–Cl147 and In145–Cl148 parted).", "eV": {"r²SCAN+rVV10": -2.7, "HSE06-D3(BJ)": -2.86, "rev-vdW-DF2": -2.41, "RPBE": -1.5}, "agreement": "The slab's 3 methods with dispersion agree on the sign, and span 0.45 eV, or 17% of r²SCAN+rVV10's value. RPBE, without dispersion, has the same sign as r²SCAN+rVV10.", "zero_point_term_to_add_eV": {"r²SCAN+rVV10": 0.02}}], "notes": ["The first search's path had its top at -2.24 eV from the reactants apart in r²SCAN+rVV10, and a saddle at which none of the step's bonds was clearly changing. So the search was repeated from another seed. That gave a path whose saddles and end reach -2.24 eV, and whose last energy, with any further reactions, is -2.70 eV. It was less sound or not clearly better, so this record gives the first. The first's last energy is -2.70 eV."], "states": {"about": "All of these are r²SCAN+rVV10's, unless a key names another method. An atom's number is its place in the cell, and a bonded neighbour is any atom within about 1.3 times the sum of the covalent radii, which at a saddle can be a mere contact. Energies count from the surface before the step, with any arriving gas far away. An imaginary wavenumber is from DFT's curvature along a direction that the optimiser's model gave, so its size is a lower limit. Bader's charges are left out where their basins were doubtful, and on a slab with covalent bonds between like atoms, where their signs can mislead. Löwdin's are on another scale, and are too positive by the electrons that their orbitals miss, as their mean shows. Atoms' moments are Hirshfeld's. A slab's gap and edges are those of the whole thin slab at its k-points, surface states and underside included, so they aren't the material's own. Those points omit Γ, so they can overstate even the slab's gap, and serve only to compare states. Where a molecule has no bound empty level, its LUMO is a state of its box. The dipole is the whole cell's, and is positive where its positive end is on top.", "in_order": [{"state": "the surface before the step", "is": "a minimum", "bonded_neighbours_Å": {"Ge11": "Ge27 2.44, Ge23 2.44, Ge12 2.53", "Ge15": "Ge27 2.53, Ge16 2.53, Ge31 2.53"}, "loewdin_charges_e": {"Ge11": 0.2, "Ge15": -0.09, "mean of all atoms": 0.03}, "gap_eV": {"r²SCAN+rVV10": 0.72, "HSE06-D3(BJ)": 1.07}, "band_edges_from_the_vacuum_eV": {"r²SCAN+rVV10": {"highest_filled": -5.14, "lowest_empty": -4.41}, "HSE06-D3(BJ)": {"highest_filled": -5.23, "lowest_empty": -4.15}}, "dipole_e_Å": -0.1}, {"state": "the arriving gas", "is": "a molecule of InCl₃", "lengths_Å": {"In145–Cl146": 2.3}, "bonded_neighbours_Å": {"In145": "Cl148 2.30, Cl147 2.30, Cl146 2.30", "Cl146": "In145 2.30"}, "loewdin_charges_e": {"In145": 1.04, "Cl146": -0.29, "mean of all atoms": 0.04}, "homo_lumo_gap_eV": {"r²SCAN+rVV10": 4.79, "HSE06-D3(BJ)": 5.73}}, {"state": "the adsorbed complex", "is": "a minimum off the path, the lowest that was found with the gas whole, which may lie at another site", "energy_eV": -2.75, "lengths_Å": {"In145–Cl146": 2.65, "In145–Ge15": 2.59, "Cl147–Ge16": 2.34}, "bonded_neighbours_Å": {"Ge15": "Ge27 2.43, Ge31 2.44, Ge16 2.50, In145 2.59", "Ge16": "Cl147 2.34, Ge28 2.46, Ge32 2.48, Ge15 2.50", "In145": "Cl148 2.32, Cl146 2.65, Cl147 2.75, Ge15 2.59", "Cl146": "Ge11 2.39, In145 2.65", "Cl147": "Ge16 2.34, In145 2.75"}, "loewdin_charges_e": {"Ge15": -0.08, "Ge16": 0.26, "In145": 0.69, "Cl146": -0.21, "Cl147": -0.21, "mean of all atoms": 0.03}, "gap_eV": {"r²SCAN+rVV10": 0.77, "HSE06-D3(BJ)": 1.13}, "dipole_e_Å": -0.53, "other_bonds_since_the_reactants": "Ge16–Cl147 formed"}, {"state": "the path's start", "is": "a minimum", "energy_eV": -2.63, "lengths_Å": {"In145–Ge15": 2.61, "Cl146–Ge11": 2.39, "In145–Cl146": 2.65}, "other_bonds_since_the_reactants": "Ge14–Cl147 formed"}, {"state": "the saddle", "is": "a saddle", "energy_eV": -2.24, "lengths_Å": {"In145–Ge15": 2.61, "Cl146–Ge11": 2.22, "In145–Cl146": 4.24}, "angles_deg": {"Cl146–In145–Ge15": 74, "In145–Cl146–Ge11": 100}, "imaginary_wavenumber_per_cm": 17, "bonded_neighbours_Å": {"Ge11": "Cl146 2.22, Ge27 2.46, Ge23 2.48, Ge12 2.58", "Ge15": "Ge27 2.44, Ge31 2.46, Ge16 2.54, In145 2.61", "In145": "Cl148 2.34, Cl147 2.54, Ge15 2.61", "Cl146": "Ge11 2.22"}, "loewdin_charges_e": {"Ge11": 0.28, "Ge15": -0.06, "In145": 0.69, "Cl146": -0.29, "mean of all atoms": 0.03}, "gap_eV": {"r²SCAN+rVV10": 0.61, "HSE06-D3(BJ)": 0.92}, "dipole_e_Å": -0.48, "other_bonds_since_the_reactants": "Ge14–Cl147 formed"}, {"state": "the path's end", "is": "a minimum", "energy_eV": -2.7, "lengths_Å": {"In145–Ge15": 2.96, "Cl146–Ge11": 2.2, "In145–Cl146": 4.87}, "bonded_neighbours_Å": {"Ge11": "Cl146 2.20, Ge27 2.46, Ge23 2.47, Ge12 2.54", "Ge15": "Ge27 2.48, Ge31 2.49, Ge16 2.50, In145 2.96", "In145": "Cl148 2.93, Ge15 2.96", "Cl146": "Ge11 2.20"}, "loewdin_charges_e": {"Ge11": 0.3, "Ge15": -0.11, "In145": 0.34, "Cl146": -0.27, "mean of all atoms": 0.03}, "moments_muB": {"cell": 0.0, "Ge13": 0.51, "Ge12": -0.51}, "gap_eV": {"r²SCAN+rVV10": 0.62, "HSE06-D3(BJ)": 0.93}, "dipole_e_Å": -0.2, "other_bonds_since_the_reactants": "Ge3–Cl148 and Ge14–Cl147 formed, and In145–Cl147 and In145–Cl148 parted"}]}, "structures": {"about": "Positions in Å of the reacting groups and the atoms that hold them, with the vacuum along +z. The slab is periodic in its plane, so two bonded atoms may be printed a cell apart. The minima and saddles are r²SCAN+rVV10's.", "the path's start": "Ge3 8.99 16.10 14.95; Ge11 8.81 8.08 15.17; Ge12 11.33 8.04 15.82; Ge14 3.28 11.96 15.15; Ge15 8.65 11.98 15.19; Ge16 11.17 11.99 14.94; Ge23 8.06 5.94 14.16; Ge27 8.09 10.01 13.85; Ge31 8.03 14.04 14.03; In145 7.30 11.24 17.30; Cl146 7.53 8.61 17.12; Cl147 4.74 11.78 17.11; Cl148 7.35 11.40 19.62", "the saddle": "Ge3 8.99 16.08 14.95; Ge11 8.83 7.99 15.29; Ge12 11.36 7.99 15.80; Ge14 3.22 11.99 15.12; Ge15 8.67 11.95 15.12; Ge16 11.21 11.99 14.97; Ge23 8.09 5.92 14.15; Ge27 8.05 9.90 13.96; Ge31 8.05 14.04 13.97; In145 7.08 12.46 17.12; Cl146 7.76 8.27 17.22; Cl147 4.59 11.95 17.19; Cl148 7.12 14.23 18.66", "the path's end": "Ge3 8.83 15.96 15.22; Ge11 8.64 7.99 15.23; Ge12 11.18 7.99 15.38; Ge14 3.40 12.02 15.16; Ge15 8.57 12.03 15.54; Ge16 11.00 12.07 14.91; Ge23 8.08 5.86 14.14; Ge27 8.07 10.09 14.08; Ge31 8.11 13.95 14.02; In145 7.23 12.87 18.04; Cl146 7.88 8.10 17.29; Cl147 4.35 12.08 17.20; Cl148 7.72 15.64 17.22"}, "notes_on_the_results": {"doubts": ["A further relaxation, which began with an unpaired electron on each lone dangling bond, lowered the path's end by 0.21 eV in r²SCAN+rVV10, and the values use that form. The way to it wasn't calculated, and any other state with two such bonds may be too high by about as much.", "By the path's end, Ge3–Cl148 and Ge14–Cl147 formed, and In145–Cl147 and In145–Cl148 parted too. The equation doesn't show that, and the energies include it.", "At the saddle none of the step's own bonds is clearly forming or breaking: each is either well beyond a bond's length or little changed by the unstable mode, in which Cl148 moves most. So it's either a very loose saddle or that of another motion on the way, such as a group's turning. Values that rest on it are this path's, and a better path may lie lower."]}, "run_times": ["relaxations with the learned potential PET-MAD and D3(BJ) (144 atoms): 27 s on 8 vCPUs (AMD EPYC).", "r²SCAN+rVV10 relaxation in our DFT code, with the learned potential PET-MAD choosing the steps, 14 runs (144 to 152 atoms): 70 to 838 s each on 16 vCPUs (AMD EPYC, Intel Xeon).", "r²SCAN+rVV10 single point in our DFT code, with a search for lower electronic states, 18 runs (144 to 148 atoms): 153 to 1,550 s each on 16 vCPUs (AMD EPYC, AMD EPYC 9755, Intel Xeon, Intel Xeon 6975P-C, Intel Xeon Platinum 8488C).", "search for the step's paths with the learned potential PET-MAD and D3(BJ), 2 runs (148 atoms): 1,262 to 3,223 s each on 16 vCPUs (AMD EPYC).", "r²SCAN+rVV10 relaxation of a molecule in our DFT code, with the learned potential PET-MAD choosing the steps (4 atoms): 26 s on 8 vCPUs (AMD EPYC).", "r²SCAN+rVV10 single point of a molecule in our DFT code, with a search for lower electronic states (4 atoms): 24 s on 8 vCPUs (AMD EPYC).", "r²SCAN+rVV10 search for saddles and their ends in our DFT code, with the learned potential PET-MAD choosing the steps, 2 runs (148 atoms): 6,258 to 7,815 s each on 16 vCPUs (AMD EPYC, Intel Xeon).", "rev-vdW-DF2 single point of a molecule in our DFT code, with a search for lower electronic states (4 atoms): 22 s on 8 vCPUs (AMD EPYC).", "RPBE single point of a molecule in our DFT code, with a search for lower electronic states (4 atoms): 12 s on 8 vCPUs (AMD EPYC).", "HSE06-D3(BJ) single point of a molecule in our DFT code, with a search for lower electronic states (4 atoms): 26 s on 8 vCPUs (AMD EPYC).", "rev-vdW-DF2 single point in our DFT code, with a search for lower electronic states (144 atoms): 159 s on 16 vCPUs (AMD EPYC).", "RPBE single point in our DFT code, with a search for lower electronic states (144 atoms): 130 s on 16 vCPUs (AMD EPYC).", "HSE06-D3(BJ) single point in our DFT code, with a search for lower electronic states (144 atoms): 44 s on one H200.", "rev-vdW-DF2 single points on 3 structures in our DFT code, with a search for lower electronic states, 2 runs (148 atoms): 1,452 to 1,479 s each on 16 vCPUs (AMD EPYC 9755, Intel Xeon).", "RPBE single points on 3 structures in our DFT code, with a search for lower electronic states, 2 runs (148 atoms): 714 to 1,514 s each on 16 vCPUs (AMD EPYC, Intel Xeon).", "HSE06-D3(BJ) single points on 3 structures in our DFT code, with a search for lower electronic states, 2 runs (148 atoms): 126 to 130 s each on one H100.", "r²SCAN+rVV10 force constants by finite differences in our DFT code, 6 runs (144 to 148 atoms): 954 to 8,551 s each on 16 vCPUs (AMD EPYC, AMD EPYC 9755, Intel Xeon, Intel Xeon Platinum 8488C).", "r²SCAN+rVV10 force constants by finite differences in our DFT code (4 atoms): 139 s on 8 vCPUs (Intel Xeon).", "search for the lowest product with the learned potential PET-MAD and D3(BJ) (148 atoms): 476 s on 16 vCPUs (AMD EPYC)."]}